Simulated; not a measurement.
{"formula": "Y3P2Se", "space_group": "P-3m1", "property": "plasma frequency and Fermi velocity", "method": {"name": "r²SCAN", "program": "The DFT code and BoltzTraP2 26.3.1", "known_error": "In our tests on 28 metals, its plasma frequencies missed the measured ones by 13% in the median and were mostly too high, most of all in the magnets Fe and FeSn, at 1.7 and 2.6 times the measured."}, "notes": ["BoltzTraP2 interpolated the bands from 449 irreducible k-points. The sums over the Fermi surface are at 300 K, without spin–orbit coupling. The plasma frequency is Drude's, unscreened. All electrons are taken to have one mean free path λ, which isn't calculated. Correlations that make electrons heavier are left out."], "values": {"plasma_frequency_eV": 3.77, "rms_fermi_velocity_1e5_m_per_s": 7.8, "resistivity_times_mean_free_path_1e-16_ohm_m2": 27.3, "lowest_plasma_frequency_eV": 2.58, "highest_plasma_frequency_eV": 4.24, "resistivity_times_mean_free_path_along_best_axis_1e-16_ohm_m2": 21.7, "resistivity_times_mean_free_path_along_worst_axis_1e-16_ohm_m2": 56.7}, "structure": {"cell": {"a": 4.028, "c": 9.948}, "sites": [["Y", "1a", 0, 0, 0], ["Y", "2d", "1/3", "2/3", 0.3146], ["P", "2d", "1/3", "2/3", 0.8348], ["Se", "1b", 0, 0, 0.5]], "relaxed_in": "r²SCAN", "starting_structure": "a calculated one from the Open Quantum Materials Database"}, "ground_state": {"method": "r²SCAN", "program": "dft", "energy_above_hull_meV_per_atom": 0, "magnetic_order": "none"}, "notes_on_the_results": {"notes": ["The plasma frequency is 4.24 eV in the ab plane and 2.58 along c, with a root mean square of 3.77. On their own k-mesh, these sums have 0.21 states per eV and atom at the Fermi level.", "The resistivity times λ is 21.7 × 10⁻¹⁶ Ω m² in the ab plane and 56.7 along c, with a harmonic mean of 27.3."]}, "run_times": {"this_property": ["r²SCAN single point with band energies, 2 runs (6 atoms, 400 k-points): 13 s (bands at 69 k-points) and 18 s (bands at 183 k-points) on 4 vCPUs (AMD EPYC).", "r²SCAN single point with band energies, 3 runs (6 atoms, 400 k-points): from 9 s to 10 s (both of those: bands at 320 k-points) on 16 vCPUs (AMD EPYC), summing to 28 s.", "BoltzTraP2, band interpolation and Boltzmann transport, 3 runs (6 atoms, 2 bands): from 4 s (183 irreducible k-points) to 6 s (69 irreducible k-points) on 4 vCPUs (Intel Xeon), summing to 14 s.", "Together these used 10 vCPU-minutes."]}}